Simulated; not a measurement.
{"material": "Sm on ZnO(000-1)", "family": "contacts to zinc oxide and gallium oxide", "design": {"semiconductor": "ZnO", "face": "(000-1)", "contact": "Sm"}, "method": "Our DFT code. The contact is strained by up to 7% to fit the semiconductor's face, in up to eight orientations. For each, the learned potential PET-MAD searches where the two crystals end and how their outer atoms lie. Cells are ranked by its interface energy plus its energy for straining 1 nm of the contact. The lowest four, of those within 0.4 J/m² of the lowest, are relaxed in r²SCAN with PAW at 480 eV. Each alternates semiconductor and contact, with no vacuum and two interfaces, which are searched separately. Unless the face is polar, its barrier is the mean of the two. The electrostatic potential in the semiconductor's middle places the bulk's HSE06 band edges against r²SCAN's Fermi level, and the result is the mean over the cells. A cell's k-mesh is shifted to leave out the zone's centre and its other high-symmetry points, so that r²SCAN's narrow gap holds the Fermi level back less. VASP supplied the edges' small steps from the k-mesh to the true extrema, and the valence edge's rise by spin–orbit coupling.", "check_against_measurements": {"summary": "This method failed its comparison with measurements on such contacts. Against published electron barriers of 28 contacts on ZnO and β-Ga₂O₃, it was 0.57 eV off (root mean square), and 0.28 eV too low on average. The difference between two contacts was 0.75 eV off, which is worse than the 0.25 eV of predicting none, as it makes barriers vary with the metal far more than measured ones do. Compounds and interface energies are unchecked. That comparison came before the search was made to favour stoichiometric faces, and a rerun of most of its cases was still worse than predicting none. The calculated gaps of ZnO and β-Ga₂O₃ are only 2.50 and 4.19 eV, against a measured 3.35 (as quoted in Allen's thesis, University of Canterbury, 2008) and 4.88 (as quoted by Mock et al., Physical Review B 96, 245205, 2017), so hole barriers are probably too low. So these values are this method's, and aren't known to be a real contact's.", "properties": {}}, "known_limit": "Where our DFT code holds a lanthanide's 4f shell in the core, it uses pslibrary's PAW files with an added f projector. That projector was set by agreement with VASP, so a repeat in VASP isn't wholly independent.", "no_result": "1 of its 1 cells gave no result, as their electrons didn't reach self-consistency, their distances or energies were impossible, or their runs were lost.", "run_times": ["structure search with the learned potential PET-MAD (103 atoms): 294 s on 16 vCPUs (Intel Xeon).", "r²SCAN relaxation in our DFT code (103 atoms): 226 s on 16 vCPUs (AMD EPYC).", "r²SCAN single point in our DFT code (103 atoms): 888 s on 16 vCPUs (AMD EPYC)."]}